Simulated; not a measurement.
{"formula": "AgRh2F11", "space_group": "I4/mcm", "property": "relaxed structure and formation energy", "method": {"name": "r²SCAN", "program": "dft", "known_error": "On oxides and halides in our tests, it missed measured formation enthalpies by 0.07 eV per atom and volumes by 1% on average. Its competing phases and elements may have used any of our builds. Put on one zero, their energies agreed within 0.13 meV per atom in nine of ten, but about one magnetic run in fifty ended in another state."}, "notes": ["A learned potential took the relaxation's first steps, and DFT finished it. No distortion of lower symmetry was looked for, except any that an order of spins or orbitals brings, so the crystal may be unstable against one.", "The hull is built from a list of measured and predicted phases of these elements, in the same method. Most of those were relaxed by a learned potential and then loosely by DFT, which in a few left the potential's cell as it was.", "In our tests the cohesive energies of 22 transition metals missed by 0.4 eV per atom on average, and a compound carries its elements' errors in proportion.", "The states at the Fermi level are averaged over about 0.1 eV.", "A label such as F1 counts that element's sites, in the structure's order.", "The formation energy is relative to fcc Ag, fcc Rh and F₂ molecules.", "Our list of phases has no other structure of this formula, so none was compared.", "Without a U, r²SCAN can turn an insulating oxide or halide with moments into a metal.", "The calculation leaves out spin–orbit coupling, which is strong on Rh, and can change or remove the moments, and with them the order and any gap.", "r²SCAN can give a metal moments that are too large, or that the real one lacks, and can choose the wrong order."], "caution": "Some of these results are doubtful; see the notes after them.", "values": {"formation_energy_eV_per_atom": -1.514, "energy_above_hull_meV_per_atom": 48, "cohesive_energy_eV_per_atom": 3.19, "band_gap_eV": 0.0, "states_at_fermi_level_per_eV_per_atom": 0.52, "unenhanced_sommerfeld_coefficient_mJ_per_K2_per_mol_of_atoms": 1.22, "density_g_per_cm3": 4.31, "volume_Å3_per_atom": 14.38, "magnetic_order": "ferromagnetic", "kind_of_order_is_decided_in_this_method": false, "net_moment_μB_per_formula_unit": 4.0, "dimensions_of_bonding": 3, "is_polar": false, "nearest_neighbours_Å": {"Rh–F": 1.82, "Ag–F": 2.47}, "neighbours": {"Ag": "8 F at 2.47 Å", "Rh": "6 F (1 at 1.82, 4 at 1.87 and 1 at 1.99 Å) [RhF₆ octahedron]", "F1": "2 Rh at 1.99 Å (180° apart)", "F2": "1 Rh at 1.82 Å", "F3": "1 Rh at 1.87 Å and 1 Ag at 2.47 Å (Rh–F–Ag 152°)"}, "shortest_distances_of_other_pairs_Å": {"Rh–Rh": 3.98}, "lowest_mixture_of_other_formulas": [{"formula": "AgRhF6", "space_group": "R-3", "share_of_atoms": 0.571, "formation_energy_eV_per_atom": -1.585, "structure_is_from": "Alexandria"}, {"formula": "RhF5", "space_group": "P2_1/c", "share_of_atoms": 0.429, "formation_energy_eV_per_atom": -1.532, "structure_is_from": "the Materials Project"}], "energy_above_that_mixture_meV_per_atom": 48}, "structure": {"cell": {"a": 8.869, "c": 10.236}, "sites": [["Ag", "4a", 0, 0, 0.25], ["Rh", "8h", 0.1586, 0.6586, 0], ["F", "4d", 0, 0.5, 0], ["F", "8h", 0.3037, 0.8037, 0], ["F", "32m", 0.0552, 0.2344, 0.3708]], "relaxed_in": "r²SCAN", "before_relaxation": {"source": "a calculated one from the Alexandria database", "space_group": "Ibam", "cell": {"a": 9.021, "b": 9.14, "c": 10.403}, "sites": [["Ag", "4a", 0, 0, 0.25], ["Rh", "8j", 0.1603, 0.3446, 0], ["F", "4d", 0.5, 0, 0], ["F", "8j", 0.1939, 0.7017, 0], ["F", "16k", 0.0571, 0.239, 0.1301], ["F", "16k", 0.2333, 0.0506, 0.3708]]}}, "notes_on_the_results": {"notes": ["The crystal's relaxation began in space group Ibam with 28 atoms in the primitive cell, and ended within 0.03 Å of the higher symmetry of space group I4/mcm.", "Through its 8 F, Ag shares corners with 8 Rh. Through its 6 F, Rh shares corners with 4 Ag and 1 Rh (Rh–F–Rh 180°).", "The magnetic order is undecided, since the lowest states are too close to rank with confidence."]}, "run_times": {"relaxation_and_ground_state": ["The learned potential PET-MAD, first guess at the structure, which DFT may not use (28 atoms): 20 s on 4 vCPUs (AMD EPYC).", "r²SCAN single point, 2 runs (28 atoms): 20 s (4×4×4 k-mesh, light settings) and 24 s (3×3×3 k-mesh, spin-polarised) on 4 vCPUs (AMD EPYC).", "r²SCAN single point, 18 runs (spin-polarised, light settings): from 10 s to 62 s (both of those: 28 atoms, 4×4×4 k-mesh) on 16 vCPUs, summing to 7.8 min.", "r²SCAN relaxation, 8 runs (spin-polarised): from 35 s (28 atoms, 6×6×6 k-mesh, 2 steps) to 2.2 min (28 atoms, 108 k-points, 7 steps) on 16 vCPUs (AMD EPYC), summing to 11 min.", "r²SCAN single point with band energies, 2 runs (28 atoms, 6×6×6 k-mesh, spin-polarised): 30 s (bands at 9 k-points) and 55 s (bands at 95 k-points) on 16 vCPUs (AMD EPYC).", "Together these used 5.4 vCPU-hours."]}}